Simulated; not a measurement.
{"formula": "Y3Au7Al4", "space_group": "C2/m", "property": "plasma frequency and Fermi velocity", "method": {"name": "r²SCAN", "program": "The DFT code and BoltzTraP2 26.3.1", "known_error": "In our tests on 28 metals, its plasma frequencies missed the measured ones by 13% in the median and were mostly too high, most of all in the magnets Fe and FeSn, at 1.7 and 2.6 times the measured."}, "notes": ["BoltzTraP2 interpolated the bands from 1566 irreducible k-points. The sums over the Fermi surface are at 300 K, without spin–orbit coupling. The plasma frequency is Drude's, unscreened. All electrons are taken to have one mean free path λ, which isn't calculated. Correlations that make electrons heavier are left out."], "structure": {"cell": {"a": 16.263, "b": 4.345, "c": 9.463, "beta": 125.68}, "sites": [["Y", "2a", 0, 0, 0], ["Y", "4i", 0.3182, 0, 0.3236], ["Au", "2c", 0, 0, 0.5], ["Au", "4i", 0.137, 0, 0.4014], ["Au", "4i", 0.3166, 0, 0.9416], ["Au", "4i", 0.4961, 0, 0.271], ["Al", "4i", 0.1297, 0, 0.8534], ["Al", "4i", 0.3249, 0, 0.6833]], "relaxed_in": "r²SCAN", "starting_structure": "a calculated one from the Alexandria database"}, "values": {"plasma_frequency_eV": 3.64, "rms_fermi_velocity_1e5_m_per_s": 4.75, "resistivity_times_mean_free_path_1e-16_ohm_m2": 19.0, "lowest_plasma_frequency_eV": 2.87, "highest_plasma_frequency_eV": 4.55, "resistivity_times_mean_free_path_along_best_axis_1e-16_ohm_m2": 12.4, "resistivity_times_mean_free_path_along_worst_axis_1e-16_ohm_m2": 29.2}, "ground_state": {"method": "r²SCAN", "program": "dft", "energy_above_hull_meV_per_atom": 48, "magnetic_order": "none"}, "notes_on_the_results": {"notes": ["The plasma frequency is 4.55 eV along b, 3.28 along c and 2.87 normal to the bc plane, with a root mean square of 3.64. On their own k-mesh, these sums have 0.43 states per eV and atom at the Fermi level.", "The resistivity times λ is 12.4 × 10⁻¹⁶ Ω m² along b, 23.4 at 2° from c and 29.2 at 2° from the normal to the bc plane, with a harmonic mean of 19.0."]}, "run_times": {"this_property": ["r²SCAN single point with band energies, 8 runs (14 atoms, 189 k-points): from 13 s (bands at 85 k-points) to 38 s (bands at 320 k-points) on 16 vCPUs, summing to 3.9 min.", "BoltzTraP2, band interpolation and Boltzmann transport, 4 runs (14 atoms, 9 bands): from 4 s (214 irreducible k-points) to 15 s (1,566 irreducible k-points) on 4 vCPUs (AMD EPYC), summing to 28 s.", "Together these used 64 vCPU-minutes."]}}